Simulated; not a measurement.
{"formula": "BaRh2In", "space_group": "P6_3/mmc", "property": "electric field gradients and quadrupole couplings", "method": {"name": "r²SCAN", "program": "dft", "known_error": "In our tests on 74 crystals, 83 quadrupole couplings of various elements lay typically 10% from the measured ones, and within 25% four times in five, though small ones can be far off."}, "notes": ["The gradients are for atoms at rest. Vzz is the tensor's principal value of largest size. A coupling is the size of eQVzz/h, for the isotope's tabulated quadrupole moment Q (Stone, IAEA, INDC(NDS)-0833, 2021).", "Spin–orbit coupling is left out, which can move the gradients at and beside In. In our tests it moved some heavy elements' by next to nothing, and Bi's in Bi₂Se₃ by over half."], "caution": "Some of these results are doubtful; see the notes after them.", "structure": {"cell": {"a": 4.644, "c": 11.108}, "sites": [["Ba", "2c", "1/3", "2/3", 0.25], ["Rh", "4f", "1/3", "2/3", 0.5171], ["In", "2a", 0, 0, 0]], "relaxed_in": "r²SCAN", "starting_structure": "a calculated one from the Alexandria database"}, "values": {"sites": {"Ba": {"Vzz_1e21_V_per_m2": -13.6, "asymmetry": 0.0, "isotope": "137Ba", "quadrupole_coupling_size_MHz": 77.7, "highest_NQR_line_MHz": 38.8}, "Rh": {"Vzz_1e21_V_per_m2": 0.58, "asymmetry": 0.0}, "In": {"Vzz_1e21_V_per_m2": 26.7, "asymmetry": 0.0, "Vzz_axis": "along c", "isotope": "115In", "quadrupole_coupling_size_MHz": 499, "highest_NQR_line_MHz": 83.1}}}, "ground_state": {"method": "r²SCAN", "program": "dft", "energy_above_hull_meV_per_atom": 13, "magnetic_order": "none"}, "notes_on_the_results": {"notes": ["By Löwdin's projections, In's p orbital along the axis of Vzz holds 0.59 electrons, and the two across it 0.78 each on average. These counts move charge from anions to cations, so they compare only between sites with like neighbours, and to about 0.03 electron. In our tests an imbalance of under 0.2 electron followed the gradient poorly.", "At Ba and Rh, a coarser mesh of k-points may change the gradient by up to a quarter, or by 0.04 × 10²¹ V/m² where it is small.", "The remaining notes are on the crystal's structure and ground state.", "Another structure of this formula, one from Alexandria in space group R-3m, lies 6 meV per atom below the crystal."]}, "run_times": {"this_property": ["r²SCAN single point with electric field gradients (8 atoms, 2,400 k-points): 14 s on 16 vCPUs (AMD EPYC).", "r²SCAN single point with electric field gradients (8 atoms, 1,176 k-points): 28 s on 4 vCPUs (AMD EPYC).", "r²SCAN single point (8 atoms, 605 k-points): 15 s on 4 vCPUs (AMD EPYC).", "Together these used 6.6 vCPU-minutes."]}}